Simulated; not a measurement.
{"formula": "La3RuSn2", "space_group": "Pnma", "property": "plasma frequency and Fermi velocity", "method": {"name": "r²SCAN", "program": "The DFT code and BoltzTraP2 26.3.1", "known_error": "In our tests on 28 metals, its plasma frequencies missed the measured ones by 13% in the median and were mostly too high, most of all in the magnets Fe and FeSn, at 1.7 and 2.6 times the measured."}, "notes": ["BoltzTraP2 interpolated the bands from 384 irreducible k-points. The sums over the Fermi surface are at 300 K, without spin–orbit coupling. The plasma frequency is Drude's, unscreened. All electrons are taken to have one mean free path λ, which isn't calculated. Correlations that make electrons heavier are left out."], "values": {"plasma_frequency_eV": 1.69, "rms_fermi_velocity_1e5_m_per_s": 2.12, "resistivity_times_mean_free_path_1e-16_ohm_m2": 39.9, "lowest_plasma_frequency_eV": 1.09, "highest_plasma_frequency_eV": 2.41, "resistivity_times_mean_free_path_along_best_axis_1e-16_ohm_m2": 20.6, "resistivity_times_mean_free_path_along_worst_axis_1e-16_ohm_m2": 88.8}, "structure": {"cell": {"a": 13.079, "b": 4.372, "c": 12.686}, "sites": [["La", "4c", 0.0499, 0.25, 0.1311], ["La", "4c", 0.2411, 0.25, 0.7901], ["La", "4c", 0.3822, 0.25, 0.0403], ["Ru", "4c", 0.1395, 0.25, 0.3704], ["Sn", "4c", 0.3117, 0.25, 0.4952], ["Sn", "4c", 0.4942, 0.25, 0.8108]], "relaxed_in": "r²SCAN", "starting_structure": "a calculated one from the Alexandria database"}, "ground_state": {"method": "r²SCAN", "program": "dft", "energy_above_hull_meV_per_atom": 27, "magnetic_order": "none"}, "notes_on_the_results": {"notes": ["The plasma frequency is 2.41 eV along b, 1.25 along a and 1.09 along c, with a root mean square of 1.69. On their own k-mesh, these sums have 0.73 states per eV and atom at the Fermi level.", "The resistivity times λ is 20.6 × 10⁻¹⁶ Ω m² along b, 65.1 along a and 88.8 along c, with a harmonic mean of 39.9."]}, "run_times": {"this_property": ["r²SCAN single point with band energies, 7 runs (24 atoms, 81 k-points): from 29 s (bands at 28 k-points) to 3.0 min (bands at 320 k-points) on 16 vCPUs, summing to 13 min.", "BoltzTraP2, band interpolation and Boltzmann transport, 4 runs (24 atoms): from 3 s (12 bands, 28 irreducible k-points) to 3 s (14 bands, 384 irreducible k-points) on 4 vCPUs (AMD EPYC), summing to 12 s.", "Together these used 3.5 vCPU-hours."]}}